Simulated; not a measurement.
{"material": "amorphous SiO₂/largely crystalline HfO₂ with an oxide layer of 75% Pm and 25% Lu", "family": "dipole layers between amorphous silica and largely crystalline hafnia", "design": {"dopant": "Pm", "codopant": "Lu", "share": 25}, "added_cations_1e14_per_cm2": {"Lu": 1.81, "Pm": 5.44}, "method": "Learned potentials made this structure. NEP89 quenched the two films, and PET-MAD relaxed them, and then, with every mass set to 25 u, melted the middle of the stack at 5000 K, held it at 3200 K for 4.5 ps, cooled it to 1400 K in 9 ps and then to 100 K, and relaxed it. r²SCAN in our DFT code at 500 eV (PAW, Γ point, dipole correction) then relaxed it for up to 12 steps, towards 0.12 eV/Å. Atoms tagged 0 stayed where the potentials put them, and those tagged 2 moved as one body. The undoped stacks' and crystalline oxides' values were calculated beforehand in our DFT code, with the same PAW files. A threshold shift is the vacuum step of a blank, which is the same stack with a layer of HfO₂, less this stack's. The learned potential is poor for open 4f shells, so it melted La in place of Pm, and only the DFT relaxation tells the two apart. There Pm is trivalent, with its 4f electrons held in the core, so their levels are left out of the gap.", "check_against_measurements": "This method missed its check: for six elements, differences between mean shifts were 0.32 V off, where 0.25 was allowed and predicting no change gives 0.44. That supports a large change's direction, and not its size. The other quantities are unchecked. No measured shift was compared for Lu. No measured shift was compared for Pm.", "limits": "There is no silicon channel, gate metal or fixed charge, and the layer was put at the interface by hand. The potentials have no explicit long-range electrostatics. PET-MAD's energies favour large dipoles more than r²SCAN's do, so it probably exaggerates differences between layers. The slab's free faces can set its gap. The melt's height is fixed by an assumed volume for each oxide, which the added thickness mostly repeats.", "note": "This is one small glass. Its step scatters from glass to glass by 0.6 to 1.2 V, depending on the layer, so only the mean of many is a prediction. A state's shares are as our DFT code divides it among the atoms, and another division would give other shares.", "caution": "Some of these results are doubtful; see the notes after them.", "zero_of_the_shifts": "The blank only adds HfO₂ to HfO₂, which should shift nothing, yet its vacuum step lies 0.26 ± 0.05 V from that of the stack with no layer, for an unknown cause. So the zero of these shifts is unsure by about that much, and those from the blank were mostly more negative than the measured ones.", "threshold_shift_of_all_cells_V": {"mean": -0.465, "standard_error": 0.071, "cells": 128, "mean_from_the_stack_with_no_layer": -0.201}, "r2SCAN": {"vacuum_step_hafnia_less_silica_eV": -0.593, "slab_gap_eV": 4.089, "highest_filled_state_shares": {"O": 0.95, "Si": 0.0, "Hf": 0.04, "Pm": 0.0, "Lu": 0.0}, "lowest_empty_state_shares": {"O": 0.48, "Si": 0.01, "Hf": 0.46, "Pm": 0.04, "Lu": 0.0}, "threshold_shift_V": -0.697, "largest_force_left_eV_per_angstrom": 0.358, "dopants": {"Lu": {"effective_coordination_number": 5.12, "oxygen_bond_angstrom": 2.191, "share_of_its_oxygens_on_Si": 0.5, "share_of_its_oxygens_on_Hf": 0.5}, "Pm": {"effective_coordination_number": 5.65, "oxygen_bond_angstrom": 2.379, "share_of_its_oxygens_on_Si": 0.29, "share_of_its_oxygens_on_Hf": 0.71}}, "Si_O_Si_bridges": 43, "oxygens_on_one_Si": 10, "O_O_bonds": 0}, "structure_from_the_learned_potentials": {"cell_angstrom": [10.5, 10.5, 29.0], "elements": "O O O Si O Si Si Si Si O O O Si O O Si O O Si O Si O O Si O Si O Si O Si O O O O O Si O O Si O Si O O O O O O Si O O O O O O O Si O Si Si Si Si O Si O O O O O Si O O O O Hf O Hf Hf O O O O O O O O O Hf Hf O O O Hf O Hf O O O O Hf O Hf O O O Hf O Hf Hf O O O O Hf Hf Hf O Hf Hf O Hf O O O Hf Hf Hf O O O Hf O Hf O O O O O O O O Hf O O O Pm Pm O O O O O O O O O O Pm Pm Lu Pm O Pm O Lu", "tags": "10100111100101111100001100001000111111010101001000010001111010110101010022122122122221112121112222212211211121221221111211112212122111212111122211111111111111111111", "positions_angstrom": [[2.736, 4.946, 10.394], [8.64, 5.703, 7.502], [1.81, 9.681, 8.956], [5.654, 4.928, 6.693], [6.681, 10.021, 8.802], [5.392, 0.439, 8.738], [0.688, 1.743, 14.387], [3.808, 4.744, 11.635], [1.551, 4.761, 9.275], [6.353, 4.644, 8.139], [8.553, 8.902, 7.384], [0.976, 1.427, 12.786], [1.719, 0.686, 8.483], [8.923, 0.62, 12.185], [9.452, 6.225, 11.198], [9.446, 9.901, 11.345], [4.307, 9.699, 8.602], [0.507, 9.444, 11.363], [2.967, 1.622, 5.914], [2.766, 3.223, 5.603], [8.082, 9.222, 8.882], [2.188, 3.916, 7.972], [7.844, 7.815, 9.704], [2.005, 8.878, 11.604], [8.873, 7.211, 5.355], [7.969, 4.474, 8.349], [9.904, 9.843, 5.343], [2.728, 4.519, 6.557], [5.38, 1.437, 12.692], [0.227, 0.651, 5.884], [0.451, 7.987, 6.725], [4.494, 1.259, 5.421], [9.174, 3.863, 12.309], [9.128, 10.062, 9.761], [8.242, 4.369, 9.9], [3.071, 8.72, 8.972], [1.445, 1.421, 9.937], [4.567, 9.53, 16.346], [8.563, 2.838, 5.961], [2.007, 8.127, 13.013], [8.208, 5.837, 5.932], [5.073, 1.251, 10.087], [2.876, 1.287, 7.508], [3.141, 2.304, 11.594], [8.455, 3.114, 7.575], [5.592, 3.574, 5.827], [0.557, 3.313, 14.637], [9.53, 8.482, 6.171], [0.432, 0.506, 7.5], [6.58, 5.996, 5.884], [1.726, 0.815, 5.222], [2.904, 8.11, 10.481], [4.114, 5.325, 6.818], [0.811, 6.047, 8.511], [7.326, 1.817, 5.546], [8.222, 7.286, 11.196], [5.103, 7.997, 13.666], [1.946, 1.253, 11.494], [5.613, 6.652, 12.888], [1.43, 6.865, 7.259], [4.751, 2.141, 11.39], [1.761, 5.754, 6.108], [9.476, 4.589, 10.937], [0.331, 4.13, 10.143], [8.563, 4.352, 5.276], [3.35, 4.396, 13.171], [5.712, 1.647, 7.66], [4.422, 6.243, 11.861], [5.797, 2.002, 6.089], [8.737, 8.579, 12.048], [2.737, 7.598, 7.889], [9.898, 2.016, 5.58], [8.38, 3.17, 21.964], [9.854, 10.169, 23.349], [8.28, 6.963, 14.549], [9.856, 3.169, 23.349], [2.017, 8.419, 22.246], [4.657, 8.385, 19.07], [0.65, 4.917, 23.717], [3.13, 6.669, 21.961], [4.621, 0.959, 18.37], [5.851, 6.671, 21.767], [8.709, 1.42, 23.778], [3.458, 4.919, 23.775], [8.378, 6.672, 21.965], [2.989, 3.194, 18.417], [6.106, 6.725, 19.627], [3.784, 5.109, 17.561], [0.649, 8.42, 23.72], [1.885, 1.04, 15.279], [5.85, 10.169, 21.768], [5.687, 10.148, 19.648], [9.195, 3.612, 16.448], [0.948, 6.627, 19.547], [0.604, 3.168, 21.761], [5.898, 1.419, 23.724], [3.132, 3.169, 21.961], [8.71, 8.421, 23.778], [4.604, 3.168, 23.351], [6.858, 1.266, 20.138], [7.267, 1.42, 22.253], [3.457, 1.42, 23.774], [7.126, 8.572, 20.15], [10.089, 8.121, 19.24], [7.269, 4.92, 22.251], [9.655, 0.173, 18.473], [3.258, 8.4, 17.461], [0.783, 10.048, 19.561], [0.601, 10.168, 21.762], [8.836, 8.823, 16.446], [0.602, 6.67, 21.762], [8.71, 4.922, 23.777], [0.556, 4.416, 16.403], [7.265, 8.421, 22.254], [2.019, 4.918, 22.246], [1.593, 1.361, 20.083], [9.333, 1.656, 16.925], [2.815, 1.478, 17.243], [7.196, 5.066, 20.121], [4.601, 10.169, 23.352], [5.289, 4.091, 16.819], [4.724, 5.357, 19.277], [6.704, 10.343, 14.963], [5.937, 0.695, 16.593], [2.018, 1.42, 22.245], [9.854, 6.67, 23.349], [2.589, 4.467, 16.014], [5.899, 4.919, 23.722], [2.232, 8.456, 15.636], [4.602, 6.668, 23.352], [5.853, 3.168, 21.767], [8.415, 8.766, 18.354], [2.216, 6.691, 18.012], [7.254, 7.096, 17.987], [3.456, 8.419, 23.773], [1.909, 8.413, 20.116], [0.649, 1.42, 23.717], [7.407, 1.855, 17.326], [2.003, 4.976, 20.219], [0.767, 2.343, 17.559], [1.254, 3.295, 19.472], [3.129, 10.17, 21.962], [8.378, 10.17, 21.965], [5.897, 8.419, 23.727], [6.142, 3.24, 19.187], [3.593, 9.952, 14.285], [9.776, 1.056, 15.012], [6.923, 2.897, 14.492], [2.13, 10.172, 17.977], [0.363, 6.042, 15.278], [4.299, 1.68, 15.79], [4.301, 6.788, 16.499], [6.74, 9.871, 17.938], [0.253, 4.853, 18.464], [6.949, 6.694, 11.969], [5.066, 3.738, 11.231], [10.09, 8.244, 14.722], [2.726, 6.359, 14.485], [4.943, 3.588, 14.743], [6.516, 7.802, 15.766], [5.832, 5.548, 14.085], [8.44, 4.663, 14.299], [2.774, 10.339, 11.796], [7.36, 1.148, 13.464]]}, "structure_after_r2SCAN": {"cell_angstrom": [10.5, 10.5, 29.0], "elements": "O O O Si O Si Si Si Si O O O Si O O Si O O Si O Si O O Si O Si O Si O Si O O O O O Si O O Si O Si O O O O O O Si O O O O O O O Si O Si Si Si Si O Si O O O O O Si O O O O Hf O Hf Hf O O O O O O O O O Hf Hf O O O Hf O Hf O O O O Hf O Hf O O O Hf O Hf Hf O O O O Hf Hf Hf O Hf Hf O Hf O O O Hf Hf Hf O O O Hf O Hf O O O O O O O O Hf O O O Pm Pm O O O O O O O O O O Pm Pm Lu Pm O Pm O Lu", "tags": "10100111100101111100001100001000111111010101001000010001111010110101010022122122122221112121112222212211211121221221111211112212122111212111122211111111111111111111", "positions_angstrom": [[2.782, 5.222, 10.274], [8.64, 5.703, 7.502], [1.826, 9.673, 8.908], [5.654, 4.928, 6.693], [6.681, 10.021, 8.802], [5.406, 0.46, 8.726], [1.111, 2.119, 14.181], [3.985, 5.085, 11.384], [1.57, 4.792, 9.273], [6.353, 4.644, 8.139], [8.553, 8.902, 7.384], [1.102, 1.695, 12.6], [1.719, 0.686, 8.483], [9.179, 0.69, 12.006], [9.673, 6.193, 11.125], [9.682, 9.964, 11.196], [4.321, 9.759, 8.468], [0.754, 9.603, 11.254], [2.967, 1.622, 5.914], [2.766, 3.223, 5.603], [8.082, 9.222, 8.882], [2.188, 3.916, 7.972], [7.957, 7.81, 9.681], [2.236, 9.024, 11.565], [8.873, 7.211, 5.355], [7.969, 4.474, 8.349], [9.904, 9.843, 5.343], [2.728, 4.519, 6.557], [5.712, 2.068, 12.512], [0.227, 0.651, 5.884], [0.451, 7.987, 6.725], [4.494, 1.259, 5.421], [9.07, 3.909, 12.374], [9.215, 10.055, 9.656], [8.322, 4.358, 9.892], [3.126, 8.763, 8.898], [1.586, 1.469, 9.901], [5.28, 10.105, 16.097], [8.563, 2.838, 5.961], [2.112, 8.146, 12.87], [8.208, 5.837, 5.932], [5.131, 1.289, 10.074], [2.876, 1.287, 7.508], [3.32, 2.462, 11.536], [8.455, 3.114, 7.575], [5.592, 3.574, 5.827], [1.226, 3.701, 14.371], [9.53, 8.482, 6.171], [0.432, 0.506, 7.5], [6.58, 5.996, 5.884], [1.726, 0.815, 5.222], [3.133, 8.275, 10.443], [4.114, 5.325, 6.818], [0.811, 6.047, 8.511], [7.326, 1.817, 5.546], [8.502, 7.305, 11.122], [5.47, 8.284, 13.422], [2.148, 1.394, 11.432], [5.882, 6.883, 12.696], [1.43, 6.865, 7.259], [4.9, 2.452, 11.184], [1.761, 5.754, 6.108], [9.537, 4.553, 10.967], [0.423, 4.087, 10.211], [8.563, 4.352, 5.276], [3.613, 4.746, 12.915], [5.712, 1.647, 7.66], [4.735, 6.528, 11.591], [5.797, 2.002, 6.089], [9.092, 8.596, 11.926], [2.737, 7.598, 7.889], [9.898, 2.016, 5.58], [9.252, 3.744, 21.468], [10.726, 10.743, 22.852], [8.573, 7.171, 14.361], [10.727, 3.743, 22.852], [2.888, 8.993, 21.749], [5.488, 8.966, 18.725], [1.522, 5.491, 23.22], [4.001, 7.243, 21.464], [5.363, 1.575, 18.022], [6.722, 7.245, 21.271], [9.58, 1.994, 23.281], [4.329, 5.493, 23.279], [9.25, 7.246, 21.468], [3.652, 3.75, 18.085], [6.925, 7.283, 19.142], [4.484, 5.619, 17.299], [1.521, 8.994, 23.223], [2.322, 1.354, 14.962], [6.721, 10.743, 21.271], [6.559, 10.756, 19.152], [9.774, 4.244, 16.107], [1.651, 7.16, 19.079], [1.475, 3.742, 21.264], [6.77, 1.992, 23.228], [4.004, 3.743, 21.464], [9.581, 8.995, 23.281], [5.475, 3.742, 22.854], [7.716, 1.855, 19.683], [8.139, 1.994, 21.756], [4.328, 1.994, 23.278], [7.992, 9.142, 19.636], [10.846, 8.685, 18.725], [8.14, 5.494, 21.754], [10.346, 0.706, 18.07], [4.036, 8.926, 17.208], [1.488, 10.55, 19.137], [1.472, 10.742, 21.265], [9.497, 9.345, 15.865], [1.473, 7.244, 21.266], [9.582, 5.496, 23.28], [1.186, 4.901, 15.996], [8.137, 8.994, 21.758], [2.891, 5.491, 21.749], [2.391, 1.896, 19.554], [9.916, 2.242, 16.699], [3.416, 1.974, 17.062], [8.046, 5.63, 19.612], [5.472, 10.742, 22.855], [5.886, 4.466, 16.561], [5.523, 5.889, 18.941], [7.138, 10.873, 14.512], [6.582, 1.462, 16.126], [2.889, 1.993, 21.748], [10.726, 7.244, 22.852], [3.294, 4.974, 15.677], [6.77, 5.492, 23.225], [3.078, 8.975, 15.322], [5.473, 7.242, 22.855], [6.725, 3.742, 21.27], [9.178, 9.332, 17.787], [2.925, 7.204, 17.562], [7.956, 7.689, 17.454], [4.328, 8.993, 23.277], [2.7, 8.946, 19.613], [1.521, 1.994, 23.22], [8.034, 2.54, 17.092], [2.79, 5.558, 19.732], [1.381, 2.917, 17.223], [1.922, 3.877, 19.097], [4.0, 10.743, 21.465], [9.25, 10.744, 21.468], [6.769, 8.993, 23.23], [6.883, 3.819, 18.788], [4.174, 10.537, 14.156], [10.141, 1.665, 14.821], [7.1, 3.061, 14.633], [2.808, 10.642, 17.591], [1.069, 6.589, 15.028], [4.673, 2.052, 15.479], [5.109, 7.322, 16.284], [7.544, 10.519, 17.383], [0.921, 5.409, 18.086], [7.263, 6.724, 11.912], [5.096, 4.012, 10.772], [10.441, 8.322, 14.169], [3.382, 6.948, 14.376], [5.025, 3.937, 14.463], [7.066, 8.564, 15.436], [5.996, 5.776, 13.894], [8.394, 4.967, 14.428], [2.974, 10.491, 11.839], [7.808, 1.799, 13.07]]}, "notes_on_the_results": {"known_limit": "Where our DFT code holds a lanthanide's 4f shell in the core, it uses pslibrary's PAW files with an added f projector. That projector was set by agreement with VASP, so a repeat in VASP isn't wholly independent. "}, "run_times": ["melt and quench of 2 cells with the learned potential PET-MAD, 64 runs (164 atoms): 3,929 to 6,379 s each on 4 vCPUs (AMD EPYC).", "r²SCAN relaxation in our DFT code, 128 runs (164 atoms): 197 to 1,053 s each on 16 vCPUs (AMD EPYC, Intel Xeon).", "HSE06 single point in our DFT code, 4 runs (164 atoms): 778 to 956 s each on 16 vCPUs (AMD EPYC, Intel Xeon)."]}